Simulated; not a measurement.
{"formula": "MgZr4Ir5", "space_group": "P4/mmm", "property": "optical response and colour of a metal", "method": {"name": "r²SCAN", "program": "dft", "known_error": "In our tests on 21 metals, its reflectance near 633 nm missed the measured one by 4 percentage points in the median, but by 19 to 28 in copper, TiN and AuAl₂, and in an earlier test by 38 in VN."}, "notes": ["The spectrum is that of independent particles, without local fields or spin–orbit coupling. The free electrons' damping isn't calculated, but taken as 0.1 eV. The transitions between bands are smeared by 0.1 eV, and their lifetimes, which would smooth peaks and dips, are left out.", "A reflectance is a flat surface's at normal incidence, and the colour is that of its mirror reflection in daylight. They and ε are means over polarisations. The film is free-standing and has that mean ε, and the sunlight is AM1.5G. The sphere is far smaller than the wavelength, and a value for a range is a mean over photon energy. The dip is the lowest clear local minimum from 390 to 750 nm, and its place is only rough.", "The lowest plasmon is taken as the first energy at which ε₁ rises through zero with an ε₂ under 2, or under 5 if that zero is sharp. The strongest peak of energy loss can lie far higher. Over 8 eV ε₁ often grazes zero, so the plasmon can be many eV wide, and another zero could have counted. Its energy hasn't been tested against measurement."], "values": {"unscreened_plasma_energy_of_free_electrons_eV": 5.21, "least_unscreened_plasma_energy_over_polarisations_eV": 1.73, "polarisation_of_plasmon_and_onset": "across c", "lowest_plasmon_eV": 14.4, "interband_onset_eV": null, "reflectance_percent": {"450 nm": 42, "550 nm": 43, "633 nm": 52, "650 nm": 55}, "permittivity_at_633_nm": {"ε1": -1.6, "ε2": 14}, "dip_in_reflectance": {"wavelength_nm": 460, "reflectance_percent": 41}, "interband_ε2": {"0.5 eV": 50, "0.75 eV": 35, "1 eV": 34, "1.25 eV": 25, "1.5 eV": 23, "2 eV": 13, "3 eV": 15, "5 eV": 12}, "plasmonic_quality_−ε1/ε2_at_633_nm": 0.12, "colour_CIELAB": {"L*": 72, "a*": 5, "b*": 2, "C*": 5}, "sunlight_absorbed_by_an_opaque_piece_percent": 41, "daylight_through_a_10_nm_film_percent": 32, "width_of_hyperbolic_range_eV": 0.0, "absorption_of_a_small_sphere_in_water_um2_per_um3": {"400 to 700 nm": 15, "700 to 1350 nm": 5.2}, "mean_interband_ε2_from_800_to_2500_nm": 31}, "structure": {"cell": {"a": 3.349, "c": 15.457}, "sites": [["Mg", "1a", 0, 0, 0], ["Zr", "2g", 0, 0, 0.1916], ["Zr", "2g", 0, 0, 0.3982], ["Ir", "1d", 0.5, 0.5, 0.5], ["Ir", "2h", 0.5, 0.5, 0.0986], ["Ir", "2h", 0.5, 0.5, 0.2978]], "relaxed_in": "r²SCAN", "starting_structure": "a calculated one from the Alexandria database"}, "ground_state": {"method": "r²SCAN", "program": "dft", "energy_above_hull_meV_per_atom": 87, "magnetic_order": "none"}, "notes_on_the_results": {"notes": ["The free electrons' plasma energy is 5.21 eV (6.3 across c and 1.7 along c). The plasmon is given for light polarised across c, where the crystal conducts best. That polarisation's ε₁ first rises through zero at 2.10 eV, but with an ε₂ of 9.5 that is too damped to count as a plasmon. The lowest zero that is sharp, or has little loss, is the plasmon at 14.40 eV.", "Up to 8 eV, the mean ε₂ of the transitions between bands has a local peak of 18 at 3.8 eV. For light polarised across c, the ε₂ of the transitions between bands is already over 1 at 0.3 eV, the lowest energy that is looked at, so no onset is given. A clear window, in which it stays under 1 just above the plasmon, is looked for only where the plasmon lies under 5 eV.", "At 633 nm, by axis, ε is −3.5 + 10i across c and 2.2 + 22i along c. Depending on the polarisation, it reflects 51% across c and 53% along c, a contrast of 2 points.", "Between 0.5 and 5 eV, a small sphere of it in water absorbs with its most prominent peak at 2.03 eV, where its cross-section for each volume is 18 μm² per μm³ and ε is −1.6 + 9.6i for the polarisation that absorbs most. By 5 eV that cross-section has risen further, to 44. The sphere's plasmon needs ε₁ near −3.5 and a small ε₂.", "From 0.3 eV, the lowest energy that is looked at, to 2.09 eV, ε₁ is negative for one polarisation and positive for another, and that is the widest of several such stretches. But to count as hyperbolic it has to be larger in size than ε₂ in both, and no such range is 0.05 eV wide. Within that stretch it comes nearest at 0.72 eV, where ε is −69 + 38i across c and 30 + 49i along c."]}, "run_times": {"this_property": ["r²SCAN single point with independent-particle optics (10 atoms, 324 k-points, 162-point k-mesh for the optics, 174 bands, k·p interpolation between the k-points): 3.2 min on 4 vCPUs (Intel Xeon)."]}}